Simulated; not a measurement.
{"formula": "WIr8", "space_group": "I4/mmm", "property": "electric field gradients and quadrupole couplings", "method": {"name": "r²SCAN", "program": "dft", "known_error": "These runs use's own PAW data, which differ from the ground state's."}, "notes": ["The gradients are for atoms at rest. Vzz is the tensor's principal value of largest size. A coupling is the size of eQVzz/h, for the isotope's tabulated quadrupole moment Q (Stone, IAEA, INDC(NDS)-0833, 2021). A site's number counts its element's sites in the structure's order.", "Spin–orbit coupling is left out, which can move the gradients at and beside W and Ir. In our tests it moved some heavy elements' by next to nothing, and Bi's in Bi₂Se₃ by over half.", "We haven't compared a gradient at W with measurement, so the known error doesn't cover it."], "caution": "Some of these results are doubtful; see the notes after them.", "structure": {"cell": {"a": 8.189, "c": 3.851}, "sites": [["W", "2a", 0, 0, 0], ["Ir", "8h", 0.3376, 0.3376, 0], ["Ir", "8i", 0.3319, 0, 0]], "relaxed_in": "r²SCAN", "starting_structure": "a calculated one, made by putting other elements into a structure from the Materials Project or the Crystallography Open Database and relaxing it with the learned potential PET-OMat"}, "values": {"sites": {"W": {"Vzz_1e21_V_per_m2": -2.46, "asymmetry": 0.0}, "Ir1": {"Vzz_1e21_V_per_m2": 2.79, "asymmetry": 0.65, "Vzz_axis": "at right angles to c", "isotope": "191Ir", "quadrupole_coupling_size_MHz": 55.0, "highest_NQR_line_MHz": 29.4}, "Ir2": {"Vzz_1e21_V_per_m2": 2.6, "asymmetry": 0.84, "Vzz_axis": "at right angles to c (towards a neighbouring Ir)", "isotope": "191Ir", "quadrupole_coupling_size_MHz": 51.2, "highest_NQR_line_MHz": 28.5}}}, "ground_state": {"method": "r²SCAN", "program": "dft", "energy_above_hull_meV_per_atom": 0, "magnetic_order": "none"}, "notes_on_the_results": {"notes": ["By Löwdin's projections in the DFT code, Ir1's d orbitals hold 7.87 electrons, and dxy + dx²−y² − (dxz + dyz)/2 − dz² is +0.01, with z along the axis of Vzz; Ir2's d orbitals hold 7.88 electrons, and dxy + dx²−y² − (dxz + dyz)/2 − dz² is +0.01, with z along the axis of Vzz. These counts move charge from anions to cations, so they compare only between sites with like neighbours, and to about 0.03 electron. A positive imbalance makes Vzz more positive, but uneven p orbitals, which aren't counted, often outweigh it.", "The gradient at Ir1 and Ir2 is less sure than the known error says.", "At W, a coarser mesh of k-points may change the gradient by up to a quarter, or by 0.04 × 10²¹ V/m² where it is small.", "Where the asymmetry is near 1, Vzz's sign and axis say little."]}, "run_times": {"this_property": ["r²SCAN single point with electric field gradients (9 atoms, 3,000 k-points): 2.5 min on 4 vCPUs (Intel Xeon).", "r²SCAN single point with electric field gradients on a coarser k-mesh as a check (9 atoms, 1,536 k-points): 32 s on 4 vCPUs (Intel Xeon).", "r²SCAN single point (9 atoms, 648 k-points): 29 s on 4 vCPUs (AMD EPYC).", "Together these used 14 vCPU-minutes."]}}